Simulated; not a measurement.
{"formula": "C11H17N5O", "space_group": "P-1", "property": "relaxed structure and formation energy", "method": {"name": "r²SCAN+rVV10", "program": "dft", "known_error": "On molecular and organic crystals with hydrogen in our tests, none with a Hubbard U, it put 14 formation energies 0.1 eV per atom below their measured enthalpies, and made volumes 5% too small, on average. Its competing phases and elements may have used any of our builds. Put on one zero, their energies agreed within 0.13 meV per atom in nine of ten, but about one magnetic run in fifty ended in another state."}, "notes": ["The hull is built from a list of measured and predicted phases of these elements, in the same method. Most of those were relaxed by a learned potential and then loosely by DFT, which in a few left the potential's cell as it was.", "The formation energy leaves out zero-point energy, which matters with so much hydrogen, and in our tests those of compounds rich in N–H bonds lay 0.06 to 0.19 eV per atom below their measured enthalpies.", "The cohesive energy is relative to free atoms, and not to free molecules.", "An organic compound can lie far above the hull and still keep, since its bonds change only over high barriers.", "The groups are judged by their atoms' distances, and leave out bonds to metals.", "A label such as C1 counts that element's sites, in the structure's order.", "The formation energy is relative to graphite, H₂ molecules, O₂ molecules and N₂ molecules.", "Our list of phases has no other structure of this formula, so none was compared.", "In a crystal of molecules, the gap in r²SCAN+rVV10 was typically 35 to 45% narrower than by G₀W₀ in our tests."], "values": {"formation_energy_eV_per_atom": -0.134, "energy_above_hull_meV_per_atom": 177, "cohesive_energy_eV_per_atom": 4.58, "band_gap_eV": 4.91, "gap_is_direct": false, "least_direct_gap_eV": 4.92, "density_g_per_cm3": 1.42, "volume_Å3_per_atom": 8.12, "magnetic_order": "none", "covalent_groups_of_non_metals_per_formula_unit": {"C11H17N5O": 1}, "dimensions_of_bonding": 0, "is_polar": false, "nearest_neighbours_Å": {"H–N": 1.03, "C–H": 1.09, "C–O": 1.24, "N–N": 1.29, "C–N": 1.32}, "neighbours": {"C1, C3, C6, C7, C8, C9 and C11": "2 H at 1.09 to 1.10 Å (107 to 109° apart) and 2 C at 1.51 to 1.54 Å (C–C–C 104 to 112°)", "C2 and C5": "1 H at 1.09 to 1.10 Å, 1 N at 1.46 to 1.47 Å and 2 C at 1.50 to 1.54 Å", "C4": "2 N at 1.32 and 1.34 Å (108° apart) and 1 C at 1.50 Å", "C10": "1 O at 1.24 Å, 1 N at 1.35 Å and 1 C at 1.51 Å", "H1, H2, H3, H4, H5, H6, H7, H8, H9, H11, H12, H13, H14, H15, H16 and H17": "1 C at 1.09 to 1.10 Å", "H10": "1 N at 1.03 Å, facing 1 O at 1.79 Å (N–H···O 175°)", "O": "1 C at 1.24 Å", "N1": "1 N at 1.34 Å and 2 C at 1.34 and 1.47 Å", "N2 and N3": "2 N at 1.29 to 1.35 Å (107 to 111° apart)", "N4": "1 C at 1.32 Å and 1 N at 1.35 Å (C–N–N 106°)", "N5": "1 H at 1.03 Å and 2 C at 1.35 and 1.46 Å (C–N–C 113°)"}, "lowest_mixture_of_other_formulas": [{"formula": "NH3", "space_group": "P2_13", "share_of_atoms": 0.471, "formation_energy_eV_per_atom": -0.365, "structure_is_from": "the Materials Project"}, {"formula": "C", "share_of_atoms": 0.324}, {"formula": "NH3·H2O", "space_group": "Pbca", "share_of_atoms": 0.206, "formation_energy_eV_per_atom": -0.675}], "energy_above_that_mixture_meV_per_atom": 177}, "structure": {"cell": {"a": 6.45, "b": 9.136, "c": 10.406, "alpha": 65.62, "beta": 81.66, "gamma": 89.25}, "sites": [["C", "2i", 0.0016, 0.3465, 0.2216], ["C", "2i", 0.0848, 0.1987, 0.2017], ["C", "2i", 0.1472, 0.4016, 0.2981], ["C", "2i", 0.1602, 0.9938, 0.836], ["C", "2i", 0.1881, 0.1316, 0.6915], ["C", "2i", 0.2872, 0.284, 0.692], ["C", "2i", 0.3079, 0.2314, 0.1202], ["C", "2i", 0.3728, 0.4322, 0.2208], ["C", "2i", 0.4527, 0.2866, 0.1965], ["C", "2i", 0.4598, 0.8441, 0.4139], ["C", "2i", 0.4766, 0.7338, 0.3383], ["H", "2i", 0.0069, 0.5567, 0.8833], ["H", "2i", 0.0387, 0.1532, 0.6503], ["H", "2i", 0.0818, 0.0976, 0.3061], ["H", "2i", 0.0897, 0.5113, 0.3061], ["H", "2i", 0.1561, 0.6819, 0.717], ["H", "2i", 0.1412, 0.3089, 0.4071], ["H", "2i", 0.2364, 0.2948, 0.7918], ["H", "2i", 0.2375, 0.3883, 0.605], ["H", "2i", 0.3041, 0.3258, 0.0131], ["H", "2i", 0.3221, 0.0103, 0.5563], ["H", "2i", 0.3628, 0.1244, 0.1062], ["H", "2i", 0.3793, 0.5365, 0.1181], ["H", "2i", 0.3865, 0.621, 0.4054], ["H", "2i", 0.3905, 0.685, 0.8662], ["H", "2i", 0.4065, 0.7894, 0.2404], ["H", "2i", 0.4666, 0.1878, 0.2995], ["H", "2i", 0.4763, 0.4634, 0.2813], ["O", "2i", 0.2961, 0.8747, 0.4742], ["N", "2i", 0.0509, 0.8541, 0.8745], ["N", "2i", 0.0742, 0.7581, 0.0092], ["N", "2i", 0.1947, 0.8379, 0.0496], ["N", "2i", 0.2516, 0.9848, 0.9446], ["N", "2i", 0.347, 0.0949, 0.595]], "relaxed_in": "r²SCAN+rVV10", "before_relaxation": {"source": "a measured one from the Crystallography Open Database", "space_group": "P-1", "cell": {"a": 6.546, "b": 9.257, "c": 10.553, "alpha": 65.94, "beta": 81.58, "gamma": 89.94}, "sites": [["C", "2i", 0.0026, 0.3414, 0.2239], ["C", "2i", 0.0868, 0.1994, 0.199], ["C", "2i", 0.1459, 0.3937, 0.3017], ["C", "2i", 0.161, 0.9893, 0.8392], ["C", "2i", 0.1918, 0.1255, 0.6962], ["C", "2i", 0.2923, 0.276, 0.6968], ["C", "2i", 0.306, 0.2373, 0.1168], ["C", "2i", 0.3683, 0.4293, 0.2239], ["C", "2i", 0.4486, 0.2897, 0.1943], ["C", "2i", 0.4606, 0.8493, 0.4097], ["C", "2i", 0.4752, 0.7416, 0.3334], ["H", "2i", 0.0036, 0.5702, 0.8671], ["H", "2i", 0.0603, 0.1443, 0.6599], ["H", "2i", 0.084, 0.1087, 0.2886], ["H", "2i", 0.093, 0.4879, 0.313], ["H", "2i", 0.138, 0.6873, 0.7217], ["H", "2i", 0.142, 0.3089, 0.3958], ["H", "2i", 0.2479, 0.2843, 0.7845], ["H", "2i", 0.2506, 0.3689, 0.6209], ["H", "2i", 0.302, 0.323, 0.0244], ["H", "2i", 0.325, 0.0209, 0.5667], ["H", "2i", 0.354, 0.1449, 0.1003], ["H", "2i", 0.373, 0.5234, 0.1353], ["H", "2i", 0.397, 0.6436, 0.392], ["H", "2i", 0.412, 0.6808, 0.863], ["H", "2i", 0.417, 0.7933, 0.2483], ["H", "2i", 0.459, 0.1983, 0.2837], ["H", "2i", 0.459, 0.4559, 0.278], ["O", "2i", 0.3005, 0.8776, 0.4711], ["N", "2i", 0.0489, 0.8525, 0.8766], ["N", "2i", 0.0692, 0.7571, 0.0101], ["N", "2i", 0.1907, 0.8353, 0.0503], ["N", "2i", 0.2512, 0.981, 0.9458], ["N", "2i", 0.3483, 0.0895, 0.6006]]}}, "measured": ["Measured at 100 K: a = 6.546 Å, b = 9.257 Å, c = 10.553 Å, α = 65.94°, β = 81.58° and γ = 89.94° (Boltjes et al., MedChemComm, 2014; COD 7113300). The relaxed volume is 4.3% smaller. In the measured cell, the relaxed fractional coordinates put every atom but H within 0.09 Å of its measured place, and every H within 0.22 Å. A measured place of H is often rough, above all where it was found with X-rays, which hardly see H and put it too near the atom that it is bonded to."], "notes_on_the_results": {"notes": ["DFT reaches this structure both by itself and after a learned potential has taken the relaxation's first steps. No distortion of lower symmetry was looked for, except any that an order of spins or orbitals brings, so the crystal may be unstable against one.", "The strongest bonds, judged by their lengths, form separate C₁₁H₁₇ON₅ groups, and the shortest contact between those is H–O at 1.79 Å. Between atoms other than H it is O–N at 2.82 Å.", "No moments survive from a start with parallel spins.", "The band gap is indirect, from the zone-boundary point k = (0.5, −0.5, 0) to the zone-boundary point k = (0.5, 0, 0). The least direct gap lies at the zone-boundary point k = (0.5, 0, 0). Here k is in the reciprocal axes of the conventional cell."]}, "run_times": {"relaxation_and_ground_state": ["The learned potential PET-MAD, first guess at the structure, which DFT may not use (68 atoms): 57 s on 4 vCPUs (AMD EPYC).", "r²SCAN+rVV10 single point, 2 runs (68 atoms, spin-polarised): 16 s (16 k-points) and 24 s (24 k-points) on 16 vCPUs (Intel Xeon).", "r²SCAN+rVV10 relaxation, 3 runs (68 atoms): from 23 s (12 k-points, 13 steps) to 30 s (16 k-points, 13 steps) on 16 vCPUs (Intel Xeon), summing to 80 s.", "r²SCAN+rVV10 single point with band energies, 3 runs (68 atoms, 24 k-points): from 13 s (bands at 45 k-points) to 35 s (bands at 85 k-points) on 16 vCPUs, summing to 76 s.", "Together these used 56 vCPU-minutes."]}}